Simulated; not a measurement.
{"formula": "PtSeO3", "space_group": "P2_1/m", "property": "electric field gradients and quadrupole couplings", "method": {"name": "r²SCAN+rVV10", "program": "dft", "known_error": "In our tests on 74 crystals, 83 quadrupole couplings of various elements lay typically 10% from the measured ones, and within 25% four times in five, though small ones can be far off."}, "notes": ["The gradients are for atoms at rest. Vzz is the tensor's principal value of largest size. A coupling is the size of eQVzz/h, for the isotope's tabulated quadrupole moment Q (Stone, IAEA, INDC(NDS)-0833, 2021). A site's number counts its element's sites in the structure's order.", "Spin–orbit coupling is left out, which can move the gradients at and beside Pt. In our tests it moved some heavy elements' by next to nothing, and Bi's in Bi₂Se₃ by over half.", "The remaining notes are on the crystal's structure and ground state.", "In our tests on compounds of Rh, Ir, Pd, Pt or Au with oxygen or a halogen, the gap in r²SCAN+rVV10 was typically 30 to 50% narrower than HSE06's, which may itself be too wide."], "structure": {"cell": {"a": 4.091, "b": 6.773, "c": 5.256, "beta": 88.07}, "sites": [["Pt", "2a", 0, 0, 0], ["Se", "2e", 0.4951, 0.25, 0.6421], ["O", "2e", 0.2632, 0.25, 0.9481], ["O", "4f", 0.2672, 0.551, 0.3053]], "relaxed_in": "r²SCAN+rVV10", "starting_structure": "a calculated one from the Alexandria database"}, "values": {"sites": {"Pt": {"Vzz_1e21_V_per_m2": null}, "Se": {"Vzz_1e21_V_per_m2": -36.3, "asymmetry": 0.09}, "O1": {"Vzz_1e21_V_per_m2": -12.5, "asymmetry": 0.57, "Vzz_axis": "at 81° to its shortest bond (to Se)", "isotope": "17O", "quadrupole_coupling_size_MHz": 7.72, "highest_NQR_line_MHz": 2.19}, "O2": {"Vzz_1e21_V_per_m2": 14.1, "asymmetry": 0.5, "Vzz_axis": "at 12° to its shortest bond (to Se)", "isotope": "17O", "quadrupole_coupling_size_MHz": 8.74, "highest_NQR_line_MHz": 2.51}}}, "ground_state": {"method": "r²SCAN+rVV10", "program": "dft", "energy_above_hull_meV_per_atom": 79, "magnetic_order": "none"}, "notes_on_the_results": {"notes": ["In 10²¹ V/m², Vzz comes out as +9.06 (asymmetry 0.52) at Pt. That isn't given as a value, since it's what is left of large parts that cancel, on which our codes have disagreed.", "By Löwdin's projections, O1's p orbital along the axis of Vzz holds 1.83 electrons, and the two across it 1.52 each on average; O2's p orbital along the axis of Vzz holds 1.39 electrons, and the two across it 1.76 each on average. These counts move charge from anions to cations, so they compare only between sites with like neighbours, and to about 0.03 electron. In our tests such counts followed large changes of a gradient, but not always those of about 10%."]}, "run_times": {"this_property": ["r²SCAN+rVV10 single point with electric field gradients (10 atoms, 280 k-points): 8 s on 16 vCPUs (AMD EPYC).", "r²SCAN+rVV10 single point (10 atoms, 280 k-points): 9 s on 16 vCPUs (AMD EPYC).", "Together these used 4.5 vCPU-minutes."]}}